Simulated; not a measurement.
{"formula": "Li12Mg3Si4", "space_group": "I-43d", "property": "Bader charges", "method": {"name": "r²SCAN, with Bader's analysis of the density", "program": "our DFT code", "known_error": "In our tests on over 100 crystals, our DFT code's and VASP's mean charges of an element differed by 0.01 e in the median, and by about 0.3 e at most, in perchlorates, where our DFT code's match a calculation with all the electrons."}, "notes": ["A Bader charge is not an oxidation state: in a salt it's usually smaller, and in an alloy it also counts how the atoms share the space.", "Our own script averages the atoms' charges, and gives any maximum of the density on a bond between two like atoms of a non-metal or metalloid to those atoms.", "Electrons between the atoms, as in an electride, count as an atom's unless the density has a maximum there."], "values": {"mean_charges_e": {"Li": 0.83, "Mg": 1.37, "Si": -3.53}, "mean_basin_volumes_Å3": {"Li": 3.9, "Mg": 9.0, "Si": 57.6}}, "structure": {"cell": {"a": 10.675}, "sites": [["Li", "48e", 0.0371, 0.3799, 0.1499], ["Mg", "12a", 0.375, 0, 0.25], ["Si", "16c", 0.2036, 0.2036, 0.2036]], "relaxed_in": "r²SCAN", "starting_structure": "a measured one from the Crystallography Open Database"}, "ground_state": {"method": "r²SCAN", "program": "our DFT code", "energy_above_hull_meV_per_atom": 18, "magnetic_order": "none"}, "run_times": {"this_property": ["Our DFT code, r²SCAN single point with Bader charges (38 atoms, 6×6×6 k-mesh): 22 s on 16 vCPUs (AMD EPYC)."]}}